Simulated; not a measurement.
{"formula": "La2OSeF2", "space_group": "P6_3/m", "property": "relaxed structure and formation energy", "method": {"name": "r²SCAN", "program": "dft", "known_error": "On oxides and halides in our tests, it missed measured formation enthalpies by 0.07 eV per atom and volumes by 1% on average. Its competing phases and elements may have used any of our builds. Put on one zero, their energies agreed within 0.13 meV per atom in nine of ten, but about one magnetic run in fifty ended in another state."}, "notes": ["A learned potential took the relaxation's first steps, and DFT finished it. No distortion of lower symmetry was looked for, except any that an order of spins or orbitals brings, so the crystal may be unstable against one.", "The hull is built from a list of measured and predicted phases of these elements, in the same method. Most of those were relaxed by a learned potential and then loosely by DFT, which in a few left the potential's cell as it was.", "A label such as La1 counts that element's sites, in the structure's order.", "Our list of phases has no other structure of this formula, so none was compared.", "The gap in r²SCAN is typically 20 to 30% too narrow, by our tests."], "values": {"formation_energy_eV_per_atom": -3.777, "energy_above_hull_meV_per_atom": 0, "cohesive_energy_eV_per_atom": 6.28, "band_gap_eV": 2.98, "gap_is_direct": true, "least_direct_gap_eV": 2.98, "density_g_per_cm3": 5.97, "volume_Å3_per_atom": 19.06, "magnetic_order": "none", "dimensions_of_bonding": 3, "is_polar": false, "nearest_neighbours_Å": {"La–O": 2.38, "La–F": 2.49, "La–Se": 3.18}, "neighbours": {"La1": "1 O at 2.38 Å, 6 F at 2.49 to 2.57 Å and 2 Se at 3.20 Å", "La2": "3 O (1 at 2.39 and 2 at 2.42 Å), 1 F at 2.53 Å and 4 Se (2 at 3.18 and 2 at 3.23 Å) [1 more Se at 4.07 Å]", "O": "4 La (1 at 2.38, 1 at 2.39 and 2 at 2.42 Å)", "Se": "6 La (2 at 3.18, 2 at 3.20 and 2 at 3.23 Å)", "F1": "4 La (2 at 2.50, 1 at 2.53 and 1 at 2.57 Å)", "F2": "3 La (1 at 2.49 and 2 at 2.53 Å)"}, "shortest_distances_of_other_pairs_Å": {"La–La": 3.74}, "lowest_mixture_of_other_formulas": [{"formula": "La2SeF4", "space_group": "R-3m", "share_of_atoms": 0.583, "formation_energy_eV_per_atom": -4.026, "structure_is_by_analogy": true}, {"formula": "La2O2Se", "space_group": "P-3m1", "share_of_atoms": 0.417, "formation_energy_eV_per_atom": -3.395, "structure_is_from": "the Materials Project"}], "energy_above_that_mixture_meV_per_atom": -14}, "structure": {"cell": {"a": 14.088, "c": 3.992}, "sites": [["La", "6h", 0.0536, 0.2894, 0.25], ["La", "6h", 0.1195, 0.6035, 0.25], ["O", "6h", 0.4286, 0.0156, 0.25], ["Se", "6h", 0.4852, 0.282, 0.25], ["F", "6h", 0.068, 0.752, 0.25], ["F", "6h", 0.2114, 0.1098, 0.25]], "relaxed_in": "r²SCAN", "before_relaxation": {"source": "a calculated one from the Open Quantum Materials Database", "space_group": "P6_3/m", "cell": {"a": 13.904, "c": 3.966}, "sites": [["La", "6h", 0.0527, 0.2878, 0.25], ["La", "6h", 0.1216, 0.6035, 0.25], ["O", "6h", 0.4282, 0.0158, 0.25], ["Se", "6h", 0.486, 0.2822, 0.25], ["F", "6h", 0.0702, 0.7532, 0.25], ["F", "6h", 0.2061, 0.1084, 0.25]]}}, "notes_on_the_results": {"notes": ["Through its 1 O, 2 Se and 6 F, La1 shares faces with 4 La, edges with 6 La, and corners with 4 La. Through its 3 O, 4 Se and 1 F, La2 shares faces with 4 La, edges with 6 La, and corners with 8 La.", "The formation energy is relative to double hcp La, O₂ molecules, trigonal Se and F₂ molecules.", "The relaxed crystal is itself among the listed phases, one from OQMD.", "No moments survive from a start with parallel spins.", "The band gap is direct, at Γ."]}, "run_times": {"relaxation_and_ground_state": ["The learned potential PET-MAD, first guess at the structure, which DFT may not use (36 atoms): 14 s on 4 vCPUs (Intel Xeon).", "r²SCAN single point, 2 runs (36 atoms): 14 s (24 k-points, spin-polarised) and 17 s (90 k-points) on 16 vCPUs (AMD EPYC).", "r²SCAN relaxation (36 atoms, 24 k-points, 7 steps): 18 s on 16 vCPUs (AMD EPYC).", "r²SCAN single point with band energies (36 atoms, 24 k-points, bands at 40 k-points): 26 s on 16 vCPUs (AMD EPYC).", "r²SCAN single point with band energies (36 atoms, 24 k-points, bands at 3 k-points): 19 s on 4 vCPUs (AMD EPYC).", "Together these used 22 vCPU-minutes."]}}